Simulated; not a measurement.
{"formula": "K2LiPaO4", "space_group": "P2/m", "property": "spin–orbit splittings at the band edges", "method": {"name": "r²SCAN with spin–orbit coupling", "program": "dft", "known_error": "In our tests on 11 semiconductors with no atom heavier than tellurium, r²SCAN's split-off energies were typically 5% under the measured ones (in Carrier and Wei, arXiv:cond-mat/0403409), while its gaps are usually too narrow, and its spin splittings have had only one test against measurement (Sakano et al., arXiv:1205.3005)."}, "notes": ["The bands, and so the gap, were made self-consistent with spin–orbit coupling, with no atom moved.", "The crystal has an inversion, which with time reversal keeps every level twofold, so no band's spins are split.", "Coordinates of k are in the reciprocal axes of the conventional cell.", "The remaining notes are on the crystal's structure and ground state.", "Few compounds of Pa have been made, so a missing competing phase is likelier than usual.", "Where empty 5f levels set the gap, that in r²SCAN can be far narrower than a hybrid functional's, and we haven't tested it against measurement.", "With spin–orbit coupling a gap in r²SCAN is usually too narrow, so it needn't be nearer the real one than the gap without."], "values": {"r²SCAN_gap_without_the_coupling_eV": 3.39, "r²SCAN_gap_with_the_coupling_eV": 3.25, "valence_top_at": "zone-boundary point k = (0.5, 0, −0.5)", "conduction_bottom_at": "zone-boundary point k = (0, 0, 0.5)", "valence_spin_splitting_meV": 0, "valence_spin_splitting_coefficient_α_eV_Å": 0, "conduction_spin_splitting_meV": 0, "conduction_spin_splitting_coefficient_α_eV_Å": 0}, "structure": {"cell": {"a": 5.531, "b": 3.605, "c": 6.41, "beta": 105.63}, "sites": [["K", "1a", 0, 0, 0], ["K", "1e", 0.5, 0.5, 0], ["Li", "1f", 0, 0.5, 0.5], ["Pa", "1g", 0.5, 0, 0.5], ["O", "2m", 0.2737, 0, 0.7032], ["O", "2n", 0.2759, 0.5, 0.3234]], "relaxed_in": "r²SCAN", "starting_structure": "a calculated one from the Alexandria database"}, "ground_state": {"method": "r²SCAN", "program": "dft", "energy_above_hull_meV_per_atom": 64, "magnetic_order": "none"}, "notes_on_the_results": {"notes": ["Without the coupling, neither edge is a threefold level that lies clear of the other bands, so no split-off energy is given."]}, "run_times": {"this_property": ["r²SCAN+SOC single point with band energies (8 atoms, 80 k-points, with a search for the band edges over many further k-points): 8 s on 16 vCPUs (Intel Xeon)."]}}